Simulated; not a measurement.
{"formula": "Sc3PtGa5", "space_group": "P-62m", "property": "phonon-limited electrical resistivity", "method": {"name": "Harmonic phonons and their coupling to the electrons by linear response in r²SCAN, without spin–orbit coupling, and then the Boltzmann equation, whose result our own script scales to the converged plasma energy", "program": "dft", "known_error": "In our tests it gave 0.35 to 1.6 times the measured resistivities of 37 compounds, and typically 0.85 times."}, "notes": ["The mesh of phonons stands for a supercell 12 Å wide. The electrons' smearing of 0.4 eV, with which the phonons were calculated, can hide a weak charge-density wave. For the sums over the Fermi surface, the phonons and their coupling were interpolated onto a much denser mesh.", "The resistivity that is given without an axis is the inverse of the conductivity's mean over directions, the mean free path is a mean too, and the plasma energy a root mean square.", "Spin–orbit coupling is left out, which may matter with Pt.", "In our tests on 20 superconductors, λ in r²SCAN was typically 1.5 times the value inferred from experiment."], "structure": {"cell": {"a": 6.653, "c": 4.086}, "sites": [["Sc", "3f", 0.4199, 0, 0], ["Pt", "1a", 0, 0, 0], ["Ga", "2d", "1/3", "2/3", 0.5], ["Ga", "3g", 0.7529, 0, 0.5]], "relaxed_in": "r²SCAN", "starting_structure": "a guess, made by putting other elements into another crystal's structure, and relaxing or resizing it with learned potentials"}, "values": {"resistivity_300K_microohm_cm": 28, "resistivity_by_axis_300K_microohm_cm": {"a": 36, "c": 19}, "resistivity_rise_300K_percent_per_K": 0.37, "resistivity_77K_microohm_cm": 3.7, "resistivity_of_8nm_wire_along_best_of_three_axes_300K_microohm_cm": 36, "current_weighted_mean_free_path_300K_nm": 13, "drude_lifetime_300K_fs": 26, "electronic_thermal_conductivity_by_wiedemann_franz_300K_W_per_m_K": 26, "plasma_energy_eV": 2.6, "plasma_energy_by_axis_eV": {"a": 2.3, "c": 3.1}, "root_mean_square_fermi_speed_1e6_m_per_s": 0.44, "states_of_both_spins_at_fermi_level_per_eV_per_atom": 0.23, "electron_phonon_coupling_lambda": 0.16, "transport_electron_phonon_coupling": 0.17, "phonon_energy_below_which_half_of_the_transport_coupling_lies_meV": 22, "phonon_energy_below_which_half_of_the_resistivity_at_77K_lies_meV": 17}, "ground_state": {"method": "r²SCAN", "program": "dft", "energy_above_hull_meV_per_atom": 0, "magnetic_order": "none"}, "notes_on_the_results": {"notes": ["In μΩ cm, the resistivity is 1207 times the transport coupling, λ_tr, over the square of the plasma energy in eV, times 0.94 for how fully 300 K excites the phonons, and times 1.00 for the rest: the current favours the states that scatter least, and the bands change within kT of the Fermi level. The rise with temperature and the value at 77 K are by Ziman's formula, which at 77 K lay 10 to 80% above the full Boltzmann equation in our tests.", "The wire is a square one along c, the best of three directions at right angles, whose walls scatter every electron diffusely. Wires in other directions may differ: in our two tests on cubic metals, they gave up to 7% more in NiAl, and about twice as much in ReO₃.", "The mean free path isn't scaled to the converged plasma energy, and its convergence with the mesh for the Fermi surface wasn't checked. With an eighth of the points on the mesh for the Fermi surface, the resistivity comes out 2% higher, and changes by up to 3% along single directions, and the wire's differs by 2%. The full mesh's density of states is within 3% of the converged one. The phonons' own mesh wasn't refined. At q = (0, 0, 0.5) and q = (0.5, 0, 0.5) in the reciprocal axes of the cell that is given, where a distortion would double the primitive cell, the phonons are merely interpolated, so an instability there could be missed."]}, "run_times": {"this_property": ["r²SCAN single point, 2 runs (9 atoms): 10 s (96 k-points) and 29 s (768 k-points) on 4 vCPUs (Intel Xeon).", "r²SCAN relaxation (9 atoms, 324 k-points, 4 steps): 28 s on 4 vCPUs (Intel Xeon).", "r²SCAN DFPT electron–phonon coupling with its ground state, Boltzmann resistivity and Eliashberg equations (9 atoms, 324 k-points, 12-point q-mesh, 6,144-point fine k- and q-mesh): 11 min on 60 vCPUs (Intel Xeon).", "Together these used 11 vCPU-hours."]}}